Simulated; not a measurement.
{"formula": "BaAuZn2Al", "space_group": "I4mm", "property": "optical response and colour of a metal", "method": {"name": "r²SCAN", "program": "dft", "known_error": "In our tests on 21 metals, its reflectance near 633 nm missed the measured one by 4 percentage points in the median, but by 19 to 28 in copper, TiN and AuAl₂, and in an earlier test by 38 in VN."}, "notes": ["The spectrum is that of independent particles, without local fields or spin–orbit coupling. The free electrons' damping isn't calculated, but taken as 0.1 eV. The transitions between bands are smeared by 0.1 eV, and their lifetimes, which would smooth peaks and dips, are left out.", "A reflectance is a flat surface's at normal incidence, and the colour is that of its mirror reflection in daylight. They and ε are means over polarisations. The film is free-standing and has that mean ε, and the sunlight is AM1.5G. The sphere is far smaller than the wavelength, and a value for a range is a mean over photon energy.", "r²SCAN puts the filled d bands of Au too high, so any transitions from them begin too low, in a true metal by some tenths of an eV.", "The lowest plasmon is taken as the first energy at which ε₁ rises through zero with an ε₂ under 2, or under 5 if that zero is sharp. The strongest peak of energy loss can lie far higher. Over 8 eV ε₁ often grazes zero, so the plasmon can be many eV wide, and another zero could have counted. Its energy hasn't been tested against measurement."], "values": {"unscreened_plasma_energy_of_free_electrons_eV": 4.41, "least_unscreened_plasma_energy_over_polarisations_eV": 4.26, "polarisation_of_plasmon_and_onset": "none, as they are those of the mean ε", "lowest_plasmon_eV": 10.42, "interband_onset_eV": null, "reflectance_percent": {"450 nm": 64, "550 nm": 68, "633 nm": 72, "650 nm": 71}, "permittivity_at_633_nm": {"ε1": -16, "ε2": 20}, "interband_ε2": {"0.5 eV": 38, "0.75 eV": 38, "1 eV": 48, "1.25 eV": 43, "1.5 eV": 33, "2 eV": 18, "3 eV": 5.9, "5 eV": 5.1}, "plasmonic_quality_−ε1/ε2_at_633_nm": 0.8, "colour_CIELAB": {"L*": 87, "a*": 0, "b*": 5, "C*": 5}, "sunlight_absorbed_by_an_opaque_piece_percent": 33, "daylight_through_a_10_nm_film_percent": 27, "width_of_hyperbolic_range_eV": 0.0, "absorption_of_a_small_sphere_in_water_um2_per_um3": {"400 to 700 nm": 23, "700 to 1350 nm": 3.6}, "mean_interband_ε2_from_800_to_2500_nm": 40}, "structure": {"cell": {"a": 4.652, "c": 10.433}, "sites": [["Ba", "2a", 0, 0, 0], ["Au", "2a", 0, 0, 0.3813], ["Zn", "4b", 0, 0.5, 0.2474], ["Al", "2a", 0, 0, 0.6292]], "relaxed_in": "r²SCAN", "starting_structure": "a calculated one from the Open Quantum Materials Database"}, "ground_state": {"method": "r²SCAN", "program": "dft", "energy_above_hull_meV_per_atom": 97, "magnetic_order": "none"}, "notes_on_the_results": {"notes": ["The free electrons' plasma energy is 4.41 eV (4.5 across c and 4.3 along c). The mean ε₁ first rises through zero at 0.77 eV, but with an ε₂ of 42 that is too damped to count as a plasmon. The lowest zero that is sharp, or has little loss, is the plasmon at 10.42 eV.", "Up to 8 eV, the mean ε₂ of the transitions between bands has local peaks of 48 at 1.1 eV and 8.1 at 3.3 eV. It is already over 1 at 0.3 eV, the lowest energy that is looked at, so no onset is given. A clear window, in which it stays under 1 just above the plasmon, is looked for only where the plasmon lies under 5 eV.", "At 633 nm, depending on the polarisation, it reflects 73% across c and 70% along c, a contrast of 3 points.", "Between 0.5 and 5 eV, a small sphere of it in water absorbs with its most prominent peak at 3.02 eV, where its cross-section for each volume is 53 μm² per μm³ and ε is −2.8 + 5.9i for the polarisation that absorbs most. By 5 eV that cross-section has risen further, to 101. The sphere's plasmon needs ε₁ near −3.5 and a small ε₂.", "From 0.97 eV to 1.17 eV, ε₁ is negative for one polarisation and positive for another, and that is the widest of several such stretches. But to count as hyperbolic it has to be larger in size than ε₂ in both, and no such range is 0.05 eV wide. Within that stretch it comes nearest at 1.03 eV, where ε is 5.1 + 46i across c and −6.6 + 57i along c."]}, "run_times": {"this_property": ["r²SCAN single point with independent-particle optics (5 atoms, 600 k-points, 68 bands, k·p interpolation between the k-points): 70 s on 4 vCPUs (Intel Xeon)."]}}